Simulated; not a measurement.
{"formula": "Mg2ZnN2", "space_group": "I4/mmm", "property": "point defect", "of": {"defect": "Mg vacancy"}, "method": {"name": "r²SCAN supercell at one k-point, searched from several starting structures in PBEsol, corrected for its size, and set against HSE06's band edges", "program": "VASP 6.6.1, with our DFT code for the band edges and the permittivity, and pydefect 0.10.1 for the correction"}, "notes": ["Charges from +4 to −2 were calculated, in a supercell of 65 atoms whose images lie 10.0 Å apart. There, at one mean-value k-point, away from Γ, VASP relaxed 32 defect structures with PBEsol, and then, with r²SCAN, the best at each charge that the defect held. A relaxation stops, often at its first step in the second functional, once it is predicted to gain under 4 meV more in the first or 8 meV in the second, and that gain is counted. One that runs out of steps may have up to 50 meV left. The size correction (after Kumagai and Oba) uses a static permittivity of 11.7 to 12.7 by axis."], "caution": "Some of these results are doubtful; see the notes after them.", "values": {"host_band_gap_eV": 1.33, "stable_charges": null, "transition_levels": [{"charges": "+4/+3", "above_valence_band_eV": 0.25, "below_conduction_band_eV": 1.08}, {"charges": "+3/+2", "above_valence_band_eV": 0.33, "below_conduction_band_eV": 1.0}, {"charges": "+2/+1", "above_valence_band_eV": 0.44, "below_conduction_band_eV": 0.89}, {"charges": "+1/0", "above_valence_band_eV": null, "below_conduction_band_eV": null}, {"charges": "0/-2", "above_valence_band_eV": null, "below_conduction_band_eV": null}], "formation_energy_with_fermi_level_at_valence_band_top_eV": {"+4": 2.37, "+3": 2.62, "+2": 2.95, "+1": 3.39, "0": null, "-2": 5.52}, "formation_energy_with_fermi_level_in_mid_gap_eV": null, "growth_for_these_energies": {"chemical_potentials_from_elements_at_0_K_eV": {"Mg": -1.33}, "in_equilibrium_with": ["the phases into which the crystal would decompose, in its place", "elemental Zn", "solid Mg₃N₂ from the Materials Project", "solid Mg₅Zn₄N₆ from our own calculations"]}, "unpaired_electrons": {"+4": 0, "+3": 1, "+2": 0, "+1": 1, "0": 0, "-2": 0}, "capture_of_a_carrier": {"charge_before": 2, "captures": "electron", "zero_phonon_line_eV": 0.89, "relaxation_energy_eV": 0.59, "mean_phonon_energy_meV": null, "huang_rhys_factor": null, "classical_barrier_to_nonradiative_capture_eV": null, "emission_peak_if_radiative_eV": null, "emission_width_at_300_K_eV": null}}, "structure": {"cell": {"a": 3.128, "c": 12.132}, "sites": [["Mg", "4e", 0, 0, 0.3277], ["Zn", "2a", 0, 0, 0], ["N", "4e", 0, 0, 0.1504]], "relaxed_in": "r²SCAN", "starting_structure": "a calculated one, made by putting other elements into a structure from the Materials Project or the Crystallography Open Database and relaxing it with the learned potential PET-OMat"}, "ground_state": {"method": "r²SCAN", "program": "our DFT code", "energy_above_hull_meV_per_atom": 62, "magnetic_order": "none"}, "notes_on_the_results": {"notes": ["Aligned by the mean electrostatic potential, HSE06's valence-band top lies 0.57 eV below r²SCAN's, and its conduction-band bottom 0.01 eV above r²SCAN's, whose gap is 0.75 eV with the supercell's settings. Unless it is said below, a deep level stays put while those edges move, so its depth changes by that edge's shift.", "At a charge of +3 the electron has a wide orbital made of the band's own states, so that electron's energy is counted from the conduction-band bottom, and moves with it from r²SCAN to HSE06.", "At a charge of −2, its 5 nearest N (at first 2.15 to 2.23 Å away) move about 0.2 Å outwards. At a charge of +1, with one unpaired electron and 78% of the atoms' spin on two N, its 5 nearest N (at first 2.15 to 2.23 Å away) move by up to 0.2 Å outwards and 0.6 Å inwards, and two N have formed a bond of 1.42 Å. At a charge of +2, one N atom nearby moves 2.1 Å, into the empty site, and then has 2 N at 1.32 Å. At a charge of +3, with one unpaired electron and 36% of the atoms' spin on one N, one N atom nearby moves 2.1 Å, into the empty site, and then has 2 N at 1.34 Å, while one other N atom moves 1.4 Å. At a charge of +4, one N atom nearby moves 2.1 Å, into the empty site, and then has 2 N at 1.32 Å, while one other N atom moves 1.4 Å.", "By these energies the crystal can't form from N₂ at 1000 K and 1 bar (−1.03 eV for N), so, of the growths that its competing phases allow, the one that needs the least of that gas is taken, whether or not it is the best. These energies put the crystal 45 meV per atom above its competing phases of other formulas, so it is taken as level with them, which narrows the chemical potentials' range or fixes them.", "At a charge of +2 the defect can capture an electron from the conduction-band bottom, which frees 0.89 eV. The atoms then rearrange, by 13.2 amu^½ Å in mass-weighted distance, and give 0.59 eV to phonons, so the emission peaks at 0.30 eV. Of that relaxation, 0.23 eV is the correction for the cell's size, mostly for the ions' polarisation beyond it. The motion and its forces are only those within the cell. An atom moves by 1.5 Å or more, so that distance is too long if a like site lies nearer. By the forces that set off that motion, the phonons' mean energy is 27 meV, and so the Huang–Rhys factor is 22. That makes the band 0.30 eV wide at half its height in the cold, and 0.43 eV at 300 K. The two states' parabolas cross 0.04 eV up, which is the classical barrier to capture without light. Any error in HSE06's gap passes into these energies. One pair of parabolas doesn't describe so long a move, so the phonons' energy, the Huang–Rhys factor and the barrier can't be trusted. By these energies so much of what the capture frees goes to phonons that it would hardly give light, so its peak and width are only for information. In our tests in GaN, this method's emission peaks were 0.15 to 0.9 eV too low.", "At a charge of 0 or above, the vacancy's holes can bond the anions around it in many ways. So further starting structures brought those anions together, or moved one towards the empty site. The most promising new structures, if any, were also relaxed in r²SCAN, and count where it finds them clearly lower. A still lower one isn't ruled out. That near the valence-band top, and at so high a charge, (+4/+3) may not lie in the gap at all, given the error of the correction for the cell's size.", "These further numbers aren't settled. By r²SCAN's own states, at +4, +3, +2, +1, 0 and −2, (+1/−2) lies 0.62 eV below the conduction-band bottom. With a calculated band mass of 0.86 free-electron masses, a hydrogen-like model would bind the hole at a charge of −1 by roughly 0.31 eV, though it doesn't hold for so tight an orbit.", "The closed shell at a charge of 0 came out unstable beside a stable open one, from whose structure it wasn't started. So a lower form or spin of it may have been missed, and its energy and levels aren't settled. That charge may be the lowest in mid-gap, so the energy there isn't settled. With the Fermi level at the valence-band top, Zn on Mg's site and a distant vacancy of Zn together cost 2.0 eV less, so there this vacancy may turn into such a pair. A charge of −1 may be stable too, since there is only a bound on its energy.", "These numbers aren't settled, and are only for information. The charges that came out stable are +4, +3, +2, +1 and −2. With the Fermi level at the valence-band top, the formation energy came out at 4.62 eV at a charge of 0. Counted from the valence-band top, the runs put the level (+1/−2) at 0.71 eV. In mid-gap the formation energy came out at 4.05 eV.", "The size correction reaches 1.8 eV, so the energy at a charge of +4 is less sure. The level (+2/+1) lies inside r²SCAN's own valence band, and would leave the gap if it moved with that edge to HSE06's. The charges +3 and +2 are stable by 0.06 eV at most, which is within this method's error, so they may not all be stable. Its structure at a charge of 0 isn't described here, and may differ by bonds that are broken or made. Only the nearest neighbours are listed, so longer bonds may be left out.", "The remaining notes are on the crystal's structure and ground state.", "The crystal lies 62 meV per atom above another structure of this formula, one from our own calculations in space group I4/mmm too but with its atoms arranged differently.", "At its size, the gap in r²SCAN is typically 20 to 40% too narrow, by our tests, and can be under half the real one."], "on_the_method": {"known_error": "This sort of defect wasn't checked systematically, but donors' levels deeper than 0.1 eV were 0.4 eV from measured ones on average, and anion vacancies' 0.6 eV; formation energies were 0.5 eV off for Schottky and Frenkel pairs, nearly all in halides, and a like calculation of neutral oxygen vacancies was 0.8 eV off."}}, "run_times": {"this_property": ["Our DFT code, r²SCAN single point (5 atoms, 144 k-points): 3 s on 4 vCPUs (Intel Xeon Platinum 8488C).", "Our DFT code, HSE06 single point with band energies (5 atoms, 243 k-points, bands at 2 k-points): 17 s on 16 vCPUs (Intel Xeon).", "Our DFT code, r²SCAN single point with band energies (5 atoms, 486 k-points, bands at 4 k-points): 3 s on 4 vCPUs (Intel Xeon 6975P-C).", "Our DFT code, r²SCAN DFPT Γ-point phonons, permittivity and Born charges with their ground state (5 atoms, 400 k-points, further k-points of its own for the field's response): 14 s on 16 vCPUs (AMD EPYC).", "pydefect, finite-size charge corrections, 35 runs: 1 to 3 s each on 4 vCPUs, summing to 86 s.", "Its runs, timed or not, include those on the perfect crystal, and any on an element, but not those behind its hull of competing phases."]}}